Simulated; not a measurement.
{"formula": "Ca5Sb3O", "space_group": "I4/mcm", "property": "band gap", "method": {"name": "HSE06, without phonons or spin–orbit coupling, but for the values that name the coupling", "program": "dft", "known_error": "In our tests HSE06 closed several narrow gaps, of up to 0.3 eV, and an optical one of 0.75 eV. A zero can also be false where the real crystal has a lower symmetry."}, "notes": ["The calculation keeps the crystal's symmetry, so it could miss a gap that needs orbitals or charges to order, or atoms to pair."], "structure": {"cell": {"a": 8.186, "c": 14.391}, "sites": [["Ca", "4c", 0, 0, 0], ["Ca", "16l", 0.1473, 0.6473, 0.153], ["Sb", "4a", 0, 0, 0.25], ["Sb", "8h", 0.3536, 0.8536, 0], ["O", "4b", 0, 0.5, 0.25]], "relaxed_in": "r²SCAN+rVV10", "starting_structure": "a calculated one from the Alexandria database"}, "values": {"band_gap_eV": 0.0, "band_gap_with_spin_orbit_eV": 0.0}, "ground_state": {"method": "r²SCAN+rVV10", "program": "dft", "energy_above_hull_meV_per_atom": 32, "band_gap_eV": 0.0, "band_gap_with_spin_orbit_eV": 0.0, "magnetic_order": "none"}, "notes_on_the_results": {"notes": ["When HSE06 is made self-consistent with spin–orbit coupling, there is still no gap."]}, "run_times": {"this_property": ["HSE06 single point with band energies (18 atoms, 32 k-points, bands at 2 k-points): 2.8 min on 16 vCPUs (AMD EPYC).", "r²SCAN+SOC single point with band energies (18 atoms, 75 k-points, with a search for the band edges over many further k-points): 55 s on 16 vCPUs (AMD EPYC).", "HSE06+SOC single point with band energies (18 atoms, 32 k-points, bands at 1 k-point): 50 min on 16 vCPUs (AMD EPYC).", "r²SCAN single point (18 atoms, 3×3×3 k-mesh): 12 s on 4 vCPUs (AMD EPYC).", "r²SCAN single point (18 atoms, 200 k-points): 12 s on 16 vCPUs (AMD EPYC).", "r²SCAN single point with band energies (18 atoms, 5×5×5 k-mesh, bands at 61 k-points): 19 s on 16 vCPUs (AMD EPYC).", "Together these used 15 vCPU-hours."]}}